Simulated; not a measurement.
{"fragment": "SiI2OCH(CH2N(CH3)2)(CH3)", "formula": "SiC5H12NOI2", "face": "NiSi₂(111)", "about": "Part of a network of reactions for the thermal atomic layer deposition of NiSi2 on itself. The slab was cut from the crystal at rev-vdW-DF2's lattice (a = 5.437 Å), and is 10.9 Å thick, with its lowest 50% of atoms held and Si outermost. In rev-vdW-DF2 it had the lowest surface energy of 18 endings of 9 low-index faces that aren't polar, each in its smallest cell, at chemical potentials midway between those of the film's equilibria with its two neighbouring solids. In rev-vdW-DF2's tests of this slab with Cl, CO and an adatom, a finer k-mesh than the energies' moved an energy of adsorption by up to 0.02 eV (2.5%), a wider cell (where the site was the same) by 0.009 eV (1.1%), and more held layers by 0.01 eV (1.2%), where the percentages are of those energies' mean size.", "method": "Plane-wave PAW DFT. rev-vdW-DF2 made the structures and vibrations, from starts that learned potentials proposed, and r²SCAN+rVV10, optB88-vdW and RPBE are single points on those structures. optB88-vdW is close kin to rev-vdW-DF2, so their agreement shows little, and RPBE has no dispersion, so it binds large fragments too weakly. A star marks what is adsorbed. Each fragment is alone in its cell on a clean face, where a film that grows is crowded and rough. Energies are electronic, with no zero-point energy unless they say so. The slab is Ni48Si96, with its lowest 72 atoms held, in a cell of 1.54 nm² by 30 Å, with a dipole correction. Its k-mesh is 2×2 shifted for structures and 2×2 shifted for energies, which are extrapolated from a Gaussian smearing of 0.2 eV. Each energy had a search for lower electronic states. rev-vdW-DF2's also tested for a magnet, and the other methods have spin only where it found one. Free molecules and solids were relaxed in rev-vdW-DF2 too, in cells and meshes of their own, and each method has one cutoff for them and the slab. Atoms count as bonded within 1.22 times the sum of their covalent radii plus 0.1 Å, and hollows of different stacking aren't told apart. Wavenumbers are with the slab held still, so by the reduced mass the stretch of a bond to one of its atoms is too low, by up to about half where that atom is much the lighter.", "search": "The learned potential PET-MAD relaxed 112 starts, which were made by docking it at random sites. It then tried 96 changes to the lowest. Another learned potential relaxed 144 more starts. DFT relaxed 3 of the proposed structures.", "known_errors": ["Against 9 binding energies of H, O and small molecules on Ru, Rh and Ir, derived from measurements, the mean absolute error was 0.33 eV (29% of the mean size) in rev-vdW-DF2, 0.49 (43%) in r²SCAN+rVV10, 0.33 (29%) in optB88-vdW and 0.29 (25%) in RPBE. In rev-vdW-DF2, all of them were too strong. RPBE's error is mostly that of NH₃ and two alkanes, which it binds too weakly or not at all. In rev-vdW-DF2, 7 differences between them of over 0.2 eV (0.61 on average) were 25% off, and 100% had the right sign. So rev-vdW-DF2 missed our pass mark (0.2 eV and 25%, with differences under 50% off and 85% right in sign). Trends between faces are barely tested. No measured case had a halogen, a precursor or a large ligand, or was on Mo or a compound.", "A random 75 early fragments were searched again, about three times as hard and from another seed. In rev-vdW-DF2 that found a state over 0.1 eV lower (3% of a mean formation energy) in 6 of them, by at most 0.8 eV. The larger ones among them had had about 50 to 65 starts on PET-MAD, where later ones have 112."], "first_starts_that_became_something_else_on_PET-MAD": {"SiIOCH(CH2N(CH3)2)(CH3)* + I*": 27, "dmap* + SiI2*": 3, "cyclo[CH(CH3)CH2N(CH3)2SiI2O]*": 2, "cyclo[CH(CH3)CH2N(CH3)2SiIO]* + I*": 1}, "formation_energy_eV": {"reaction": "5 CH4(g) + NH3(g) + H2O(g) + SiH4(g) + 2 HI(g) → SiI2OCH(CH2N(CH3)2)(CH3)* + 9.5 H2(g)", "rev-vdW-DF2": 0.46, "r²SCAN+rVV10": 0.79, "optB88-vdW": 0.19, "RPBE": 3.98, "range": "3.79 eV, 280% of their mean size (0.60 eV without RPBE)", "signs": "agree"}, "in_rev-vdW-DF2": {"bonded": "N to 1 Si; Si to 1 Si", "bonds_to_the_slab_Å": {"N10–Si(s)": [2.17], "Si20–Si(s)": [2.38]}, "own_bonds_Å": {"C1–C5": 1.52, "C5–C7": 1.52, "C7–N10": 1.5, "N10–C11": 1.49, "N10–C15": 1.49, "C5–O19": 1.44, "O19–Si20": 1.66, "Si20–I21": 2.5, "Si20–I22": 2.51}, "bader_charge_e": -0.21, "bader_charges_e": {"C1": 0.01, "C5": 0.47, "C7": 0.29, "N10": -1.06, "C11": 0.27, "C15": 0.28, "O19": -1.34, "Si20": 1.49, "I21": -0.46, "I22": -0.45}, "work_function_eV": {"clean": 4.74, "with_it": 4.14}, "largest_move_of_a_slab_atom_Å": 0.14, "wavenumbers_cm-1": "18 34 39 49 56 74 87 100 113 129 146 179 206 212 223 250 270 302 317 344 358 389 424 445 498 530 716 804 875 906 938 973 996 1035 1072 1085 1129 1143 1172 1213 1265 1287 1339 1356 1372 1386 1396 1417 1419 1427 1434 1437 1443 1448 2876 2913 2927 2936 2945 2984 3001 3003 3013 3027 3048 3089", "poses_and_their_eV_above_it_on_the_structures_mesh": [["N to 1 Si; Si to 1 Si", 0.0], ["N to 1 Si; Si to 1 Si", 0.13], ["N to 1 Si; Si to 1 Si", 0.15]], "structure_Å": "C1 0.00 0.00 3.40; H2 -0.22 -1.05 3.17; H3 0.09 0.11 4.50; H4 -0.84 0.61 3.05; C5 1.30 0.42 2.73; H6 1.22 0.27 1.64; C7 1.56 1.89 3.00; H8 0.65 2.44 2.70; H9 1.70 2.04 4.09; N10 2.70 2.56 2.30; C11 2.59 4.01 2.64; H12 2.58 4.13 3.74; H13 3.45 4.54 2.22; H14 1.66 4.42 2.22; C15 4.02 2.08 2.77; H16 4.09 2.19 3.87; H17 4.16 1.03 2.51; H18 4.80 2.68 2.29; O19 2.39 -0.38 3.23; Si20 2.88 -1.73 2.40; I21 5.23 -1.98 3.21; I22 1.62 -3.74 3.23; Si(s) 2.66 2.37 0.14; Si(s) 2.69 -1.51 0.04"}, "run_times": ["a search for a fragment's poses with the learned potential PET-MAD (166 atoms): 1,281 s on 16 vCPUs (AMD EPYC).", "relaxations with a learned potential, and not DFT (166 atoms): 32 s on one shared H100.", "rev-vdW-DF2 relaxation of a slab, 4 runs (144 to 166 atoms): 56 to 203 s each on 16 vCPUs (AMD EPYC).", "rev-vdW-DF2 single point on a slab, with a search for lower electronic states, 3 runs (144 to 166 atoms): 43 to 2,834 s each on 16 vCPUs (AMD EPYC, Intel Xeon).", "r²SCAN+rVV10 single point on a slab, with a search for lower electronic states, 2 runs (144 to 166 atoms): 229 to 353 s each on 16 vCPUs (AMD EPYC, Intel Xeon).", "optB88-vdW single point on a slab, with a search for lower electronic states, 2 runs (144 to 166 atoms): 49 to 87 s each on 16 vCPUs (AMD EPYC).", "RPBE single point on a slab, with a search for lower electronic states, 2 runs (144 to 166 atoms): 35 to 52 s each on 16 vCPUs (AMD EPYC).", "rev-vdW-DF2 force constants of an adsorbate by finite differences in the DFT code, 4 runs (166 atoms): 1,132 to 2,265 s each on 16 vCPUs (AMD EPYC, Intel Xeon)."]}